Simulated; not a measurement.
{"series": "surface segregation, as the face changes (dopant: Sb; crystal: Si; cover: none)", "what_changes": "the face", "about": "These values are gathered from the members' own records, and the series may have further members that aren't given here. A pair of members is compared in the methods that have both. The methods disagree on it if two put it in opposite orders, each by more than any stated margin, and it's otherwise too close to tell if one is within that margin. Signs are counted likewise. A percentage is null where the mean size is within the margin. Agreement between methods doesn't show that they're right.", "quantities": [{"quantity": "the segregation energy from a deep layer to the lowest site in the outermost layer of the atoms that it replaces, with any cover left in place, in eV", "methods_and_checks": ["Plane-wave PAW DFT on slabs in the DFT code, with no zero-point terms. The structures were relaxed with r²SCAN+rVV10, and any other method is a single point on those. This sort of step missed our check against measurements. Against 6 measured segregation enthalpies on Si(001) and Ge(001), r²SCAN+rVV10 was off by 0.29 eV on average (53% of their mean size), and too low in 4. On the same structures the error was 0.30 eV (53%) in HSE06-D3(BJ), 0.26 eV (47%) in rev-vdW-DF2, 0.28 eV (51%) in RPBE. Of 9 differences over 0.3 eV between those cases, r²SCAN+rVV10 had the right sign in 8, and was off by 0.39 eV (72%) on average. The references are all one laboratory's, from growth that may not have reached equilibrium, and no compound was checked. RPBE has no dispersion term, so can put a state that dispersion binds, as it does a large adsorbed molecule, far too high. The methods' agreement is therefore also counted without it. "], "members": [{"member": "(001)-2×1", "note": "Its own record lists a doubt. Its deep reference's carrier lies at the surface, so the value depends on that depth. The program warned of one of its states in HSE06-D3(BJ).", "r²SCAN+rVV10": -1.69, "HSE06-D3(BJ)": -1.58, "rev-vdW-DF2": -1.56, "RPBE": -1.61}, {"member": "(001)-2×1 in a cell of four dimers", "note": "On a finer k-mesh, r²SCAN+rVV10 gives -1.8 eV.", "r²SCAN+rVV10": -1.76, "HSE06-D3(BJ)": -1.66, "rev-vdW-DF2": -1.58, "RPBE": -1.63}, {"member": "(111)-2×2 with adatoms", "note": "Its own record lists a doubt. Its deep reference's carrier lies at the surface, so the value depends on that depth.", "r²SCAN+rVV10": -1.55, "HSE06-D3(BJ)": -1.38, "rev-vdW-DF2": -1.6, "RPBE": -1.62}], "agreement": {"margin": 0.03, "all methods but RPBE": {"on_each_member's_sign": {"agree": 3, "disagree": 0}, "on_each_pair's_order": {"agree": 0, "disagree": 1, "too_close_to_tell": 2}}, "all methods": {"on_each_member's_sign": {"agree": 3, "disagree": 0}, "on_each_pair's_order": {"agree": 0, "disagree": 1, "too_close_to_tell": 2}}, "HSE06-D3(BJ) against r²SCAN+rVV10": {"on_each_member's_sign": {"agree": 3, "disagree": 0}, "on_each_pair's_order": {"agree": 3, "disagree": 0}, "mean_difference": 0.127, "mean_absolute_difference_as_percent_of_the_mean_size": 7.6, "mean_absolute_difference_in_changes_between_members_as_percent_of_their_mean_size": 33.3}, "rev-vdW-DF2 against r²SCAN+rVV10": {"on_each_member's_sign": {"agree": 3, "disagree": 0}, "on_each_pair's_order": {"agree": 0, "disagree": 1, "too_close_to_tell": 2}, "mean_difference": 0.0867, "mean_absolute_difference_as_percent_of_the_mean_size": 7.2, "mean_absolute_difference_in_changes_between_members_as_percent_of_their_mean_size": 109.5}, "RPBE against r²SCAN+rVV10": {"on_each_member's_sign": {"agree": 3, "disagree": 0}, "on_each_pair's_order": {"agree": 0, "disagree": 0, "too_close_to_tell": 3}, "mean_difference": 0.0467, "mean_absolute_difference_as_percent_of_the_mean_size": 5.6, "mean_absolute_difference_in_changes_between_members_as_percent_of_their_mean_size": 95.2}}}, {"quantity": "the segregation energy from a deep layer to the lowest site in the second outermost layer of the atoms that it replaces, with any cover left in place, in eV", "methods_and_checks": ["Plane-wave PAW DFT on slabs in the DFT code, with no zero-point terms. The structures were relaxed with r²SCAN+rVV10, and any other method is a single point on those. This sort of step missed our check against measurements. Against 6 measured segregation enthalpies on Si(001) and Ge(001), r²SCAN+rVV10 was off by 0.29 eV on average (53% of their mean size), and too low in 4. On the same structures the error was 0.30 eV (53%) in HSE06-D3(BJ), 0.26 eV (47%) in rev-vdW-DF2, 0.28 eV (51%) in RPBE. Of 9 differences over 0.3 eV between those cases, r²SCAN+rVV10 had the right sign in 8, and was off by 0.39 eV (72%) on average. The references are all one laboratory's, from growth that may not have reached equilibrium, and no compound was checked. RPBE has no dispersion term, so can put a state that dispersion binds, as it does a large adsorbed molecule, far too high. The methods' agreement is therefore also counted without it. "], "members": [{"member": "(001)-2×1", "note": "Its own record lists a doubt. Its deep reference's carrier lies at the surface, so the value depends on that depth. The program warned of one of its states in HSE06-D3(BJ).", "r²SCAN+rVV10": -0.48, "HSE06-D3(BJ)": -0.48, "rev-vdW-DF2": -0.43, "RPBE": -0.46}, {"member": "(001)-2×1 in a cell of four dimers", "note": "On a finer k-mesh, r²SCAN+rVV10 gives -0.58 eV.", "r²SCAN+rVV10": -0.6, "HSE06-D3(BJ)": -0.57, "rev-vdW-DF2": -0.61, "RPBE": -0.61}, {"member": "(111)-2×2 with adatoms", "note": "Its own record lists a doubt. Its deep reference's carrier lies at the surface, so the value depends on that depth.", "r²SCAN+rVV10": -1.6, "HSE06-D3(BJ)": -1.44, "rev-vdW-DF2": -1.54, "RPBE": -1.56}], "agreement": {"margin": 0.03, "all methods but RPBE": {"on_each_member's_sign": {"agree": 3, "disagree": 0}, "on_each_pair's_order": {"agree": 3, "disagree": 0}}, "all methods": {"on_each_member's_sign": {"agree": 3, "disagree": 0}, "on_each_pair's_order": {"agree": 3, "disagree": 0}}, "HSE06-D3(BJ) against r²SCAN+rVV10": {"on_each_member's_sign": {"agree": 3, "disagree": 0}, "on_each_pair's_order": {"agree": 3, "disagree": 0}, "mean_difference": 0.0633, "mean_absolute_difference_as_percent_of_the_mean_size": 7.1, "mean_absolute_difference_in_changes_between_members_as_percent_of_their_mean_size": 14.3}, "rev-vdW-DF2 against r²SCAN+rVV10": {"on_each_member's_sign": {"agree": 3, "disagree": 0}, "on_each_pair's_order": {"agree": 3, "disagree": 0}, "mean_difference": 0.0333, "mean_absolute_difference_as_percent_of_the_mean_size": 4.5, "mean_absolute_difference_in_changes_between_members_as_percent_of_their_mean_size": 6.3}, "RPBE against r²SCAN+rVV10": {"on_each_member's_sign": {"agree": 3, "disagree": 0}, "on_each_pair's_order": {"agree": 3, "disagree": 0}, "mean_difference": 0.0167, "mean_absolute_difference_as_percent_of_the_mean_size": 2.6, "mean_absolute_difference_in_changes_between_members_as_percent_of_their_mean_size": 4.5}}}]}